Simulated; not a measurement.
{"formula": "C8H18N2O4", "space_group": "C2/m", "property": "relaxed structure and formation energy", "method": {"name": "r²SCAN+rVV10", "program": "dft", "known_error": "On molecular and organic crystals with hydrogen in our tests, none with a Hubbard U, it put 14 formation energies 0.1 eV per atom below their measured enthalpies, and made volumes 5% too small, on average. Its competing phases and elements may have used any of our builds. Put on one zero, their energies agreed within 0.13 meV per atom in nine of ten, but about one magnetic run in fifty ended in another state."}, "notes": ["The hull is built from a list of measured and predicted phases of these elements, in the same method. Most of those were relaxed by a learned potential and then loosely by DFT, which in a few left the potential's cell as it was.", "The formation energy leaves out zero-point energy, which matters with so much hydrogen, and in our tests those of compounds rich in N–H bonds lay 0.06 to 0.19 eV per atom below their measured enthalpies.", "The cohesive energy is relative to free atoms, and not to free molecules.", "An organic compound can lie far above the hull and still keep, since its bonds change only over high barriers.", "The groups are judged by their atoms' distances, and leave out bonds to metals.", "A label such as C1 counts that element's sites, in the structure's order.", "The formation energy is relative to graphite, H₂ molecules, O₂ molecules and N₂ molecules.", "In a crystal of molecules, the gap in r²SCAN+rVV10 was typically 35 to 45% narrower than by G₀W₀ in our tests."], "structure": {"cell": {"a": 13.381, "b": 6.762, "c": 5.705, "beta": 102.02}, "sites": [["C", "4i", 0.1715, 0, 0.0521], ["C", "4i", 0.2524, 0, 0.9018], ["C", "8j", 0.0464, 0.3187, 0.4435], ["H", "4i", 0.0947, 0, 0.9407], ["H", "4i", 0.327, 0, 0.5646], ["H", "4i", 0.367, 0, 0.2949], ["H", "8j", 0.0242, 0.3181, 0.2479], ["H", "8j", 0.095, 0.1914, 0.5044], ["H", "8j", 0.1812, 0.1301, 0.1677], ["O", "4i", 0.2244, 0, 0.6763], ["O", "4i", 0.3451, 0, 0.0092], ["N", "4i", 0.3923, 0, 0.4853]], "relaxed_in": "r²SCAN+rVV10", "before_relaxation": {"source": "a measured one from the Crystallography Open Database", "space_group": "C2/m", "cell": {"a": 13.17, "b": 7.182, "c": 5.797, "beta": 101.9}, "sites": [["C", "4i", 0.1594, 0, 0.0283], ["C", "4i", 0.2465, 0, 0.8955], ["C", "8j", 0.0474, 0.3303, 0.4458], ["H", "4i", 0.0936, 0, 0.92], ["H", "4i", 0.3394, 0, 0.5653], ["H", "4i", 0.3697, 0, 0.3256], ["H", "8j", 0.0264, 0.3257, 0.2754], ["H", "8j", 0.0892, 0.221, 0.4975], ["H", "8j", 0.1649, 0.1091, 0.1257], ["O", "4i", 0.2221, 0, 0.6756], ["O", "4i", 0.3381, 0, 0.0091], ["N", "4i", 0.3906, 0, 0.4836]]}}, "values": {"formation_energy_eV_per_atom": -0.44, "energy_above_hull_meV_per_atom": 95, "cohesive_energy_eV_per_atom": 4.34, "band_gap_eV": 5.38, "gap_is_direct": false, "least_direct_gap_eV": 5.51, "density_g_per_cm3": 1.36, "volume_Å3_per_atom": 7.89, "magnetic_order": "none", "covalent_groups_of_non_metals_per_formula_unit": {"C2H3O2": 2, "C4H12N2": 1}, "dimensions_of_bonding": 0, "is_polar": false, "nearest_neighbours_Å": {"H–N": 1.06, "C–H": 1.09, "C–O": 1.26}, "neighbours": {"C1": "3 H at 1.09 Å and 1 C at 1.51 Å", "C2": "2 O at 1.26 Å (123° apart) and 1 C at 1.51 Å", "C3": "2 H at 1.09 Å (110° apart), 1 N at 1.48 Å and 1 C at 1.51 Å (N–C–C 110°)", "H1, H4, H5 and H6": "1 C at 1.09 Å", "H2 and H3": "1 N at 1.06 to 1.07 Å, facing 1 O at 1.59 to 1.63 Å (N–H···O 172 to 178°)", "O1 and O2": "1 C at 1.26 Å", "N": "2 H at 1.06 and 1.07 Å (109° apart) and 2 C at 1.48 Å (C–N–C 111°)"}, "lowest_mixture_of_other_formulas": [{"formula": "NH3·H2O", "space_group": "Pbca", "share_of_atoms": 0.438, "formation_energy_eV_per_atom": -0.675}, {"formula": "C", "share_of_atoms": 0.219}, {"formula": "H2O", "space_group": "R-3", "share_of_atoms": 0.188, "formation_energy_eV_per_atom": -1.067, "structure_is_from": "the Materials Project"}, {"formula": "CH4", "space_group": "I-43m", "share_of_atoms": 0.156, "formation_energy_eV_per_atom": -0.258, "structure_is_from": "the Materials Project"}], "energy_above_that_mixture_meV_per_atom": 95}, "measured": ["Measured at 298 K: a = 13.170 Å, b = 7.182 Å, c = 5.797 Å and β = 101.90° (Hou, Acta Crystallographica E, 2011; COD 2233013). The relaxed volume is 5.9% smaller. In the measured cell, the relaxed fractional coordinates put every atom but H within 0.19 Å of its measured place, and every H within 0.33 Å. A measured place of H is often rough, above all where it was found with X-rays, which hardly see H and put it too near the atom that it is bonded to.", "Measured: volume 8.38 Å³/atom (298 K, diffraction)."], "notes_on_the_results": {"notes": ["DFT reaches this structure both by itself and after a learned potential has taken the relaxation's first steps. No distortion of lower symmetry was looked for, except any that an order of spins or orbitals brings, so the crystal may be unstable against one.", "Its volume ends 6% smaller than in the measured structure from which it began. The calculation leaves out thermal and zero-point expansion.", "The strongest bonds, judged by their lengths, form separate C₄H₁₂N₂ and C₂H₃O₂ groups, and the shortest contact between those is H–O at 1.59 Å. Between atoms other than H it is O–N at 2.66 Å.", "Another structure of this formula, in space group C2/c, made of separate C₄H₉O₂N molecules, lies 158 meV per atom above the crystal.", "No moments survive from a start with parallel spins.", "The band gap is indirect, from the zone-boundary point k = (0.5, 0.5, −0.5) to a point near k = (0.36, 0, 0.05). The least direct gap lies at Γ. Here k is in the reciprocal axes of the conventional cell."]}, "run_times": {"relaxation_and_ground_state": ["The learned potential PET-MAD, first guess at the structure, which DFT may not use (32 atoms): 13 s on 4 vCPUs (Intel Xeon).", "r²SCAN+rVV10 single point, 2 runs (32 atoms, 48 k-points, spin-polarised): 4 to 11 s each on 16 vCPUs.", "r²SCAN+rVV10 relaxation, 5 runs (32 atoms): from 6 s (24 k-points, 8 steps) to 16 s (48 k-points, 12 steps) on 16 vCPUs, summing to 45 s.", "r²SCAN+rVV10 single point with band energies, 4 runs (32 atoms, 48 k-points): from 3 s (bands at 10 k-points) to 11 s (bands at 58 k-points) on 16 vCPUs, summing to 31 s.", "Together these used 25 vCPU-minutes."]}}